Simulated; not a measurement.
{"formula": "Ti4VIr5", "space_group": "Pmmm", "property": "magnetic ground state among collinear orders", "method": {"name": "r²SCAN", "program": "dft", "known_error": "On metals of V to Ni other than oxides and halides in our tests, it told rightly whether a magnet has a net moment or is an antiferromagnet in 82 of 96, made strong magnets' net moments 14% too large on average, and gave moments to 13 of 22 that have no magnetic order. Its competing phases and elements may have used any of our builds. Put on one zero, their energies agreed within 0.13 meV per atom in nine of ten, but about one magnetic run in fifty ended in another state."}, "notes": ["The moments are spins alone, and a site's is that within a sphere whose radius is about 0.4 of its atom's shortest bond.", "A label such as Ti1 counts that element's sites, in the structure's order.", "The values with spin–orbit coupling rest on a further run, with no atom moved and the spins started along c. All the others leave it out.", "Moments that are too large can reverse the polarisation's sign, as they do in iron.", "In our tests r²SCAN made most magnetic metals' net moments too large, a few by over half. A weak moment can be several times too large, and even a large one may not be real."], "caution": "Some of these results are doubtful; see the notes after them.", "values": {"magnetic_order": "ferromagnetic", "kind_of_order_is_decided_in_this_method": false, "net_moment_μB_per_formula_unit": 0.37, "magnetisation_T": 0.029, "site_moments_μB": {"Ti1": -0.19, "V": 0.71}, "spin_polarisation_at_fermi_level_percent": -14, "with_spin_orbit": {"sizes_of_spin_moments_μB": {"Ti": {"from": 0.06, "to": 0.18}, "V": 0.69}, "net_spin_moment_μB_per_formula_unit": 0.44}, "without_it_on_the_same_k_points": {"sizes_of_spin_moments_μB": {"Ti": {"from": 0.06, "to": 0.19}, "V": 0.69}, "net_spin_moment_μB_per_formula_unit": 0.42}, "list_of_orders_from_another_structure_or_filling": [{"order": "parallel spins (0.9 μB on V), with some smaller moments reversed", "energy_meV_per_magnetic_atom": 0}, {"order": "spins opposed in 1/4 of the V–V pairs at 2.89 Å, half at 4.09 Å and none at 17.54 Å (0.9 μB on V)", "energy_meV_per_magnetic_atom": 0.9}, {"order": "spins opposed in none of the V–V pairs at 2.89 Å, none at 4.09 Å and all at 17.54 Å (0.9 μB on V)", "energy_meV_per_magnetic_atom": 2.0}, {"order": "spins opposed in 1/4 of the V–V pairs at 2.89 Å, half at 4.09 Å and all at 17.54 Å (0.9 μB on V)", "energy_meV_per_magnetic_atom": 9.1}]}, "structure": {"cell": {"a": 2.901, "b": 5.902, "c": 17.072}, "sites": [["Ti", "4u", 0, 0.2284, 0.1975], ["Ti", "4u", 0, 0.2603, 0.3985], ["V", "2m", 0, 0.2849, 0], ["Ir", "1d", 0.5, 0, 0.5], ["Ir", "1h", 0.5, 0.5, 0.5], ["Ir", "2s", 0.5, 0, 0.0846], ["Ir", "2s", 0.5, 0, 0.3083], ["Ir", "2t", 0.5, 0.5, 0.1084], ["Ir", "2t", 0.5, 0.5, 0.2902]], "relaxed_in": "r²SCAN", "starting_structure": "a calculated one from the Alexandria database"}, "ground_state": {"method": "r²SCAN", "program": "dft", "energy_above_hull_meV_per_atom": 46}, "notes_on_the_results": {"notes": ["By their coarse meshes of k-points, the list's energies can be several meV off.", "The runs in the list of orders had another structure, spin state or filling of the orbitals than the ground state, so their energies don't measure the coupling of its spins.", "The polarisation is averaged over about 0.1 eV, and is negative since it favours the minority spin.", "The crystal's relaxation began in space group P4/mmm with 10 atoms in the primitive cell, and didn't keep that symmetry.", "The magnetic order is undecided, since the lowest states are too close to rank with confidence. One of them has opposed spins and no net moment, and the values are for another.", "This is the lowest state found from ten collinear starts. The list's distances and energies, per V, are from rougher runs with fewer k-points, on the structure to which parallel spins first relaxed. With the two compared states relaxed and with the full k-points, the best other state lies 3.5 meV per V higher. The list leaves out further states, from +23 up.", "Parallel spins gain 210 meV per V by a distortion that changes the crystal's symmetry, to which an opposed order led, and the comparison allows for that."]}}